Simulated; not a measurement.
{"formula": "BaIn2Sn4", "space_group": "Cmmm", "property": "optical response and colour of a metal", "method": {"name": "r²SCAN", "program": "dft", "known_error": "In our tests on 21 metals, its reflectance near 633 nm missed the measured one by 4 percentage points in the median, but by 19 to 28 in copper, TiN and AuAl₂, and in an earlier test by 38 in VN."}, "notes": ["The spectrum is that of independent particles, without local fields or spin–orbit coupling. The free electrons' damping isn't calculated, but taken as 0.1 eV. The transitions between bands are smeared by 0.1 eV, and their lifetimes, which would smooth peaks and dips, are left out.", "A reflectance is a flat surface's at normal incidence, and the colour is that of its mirror reflection in daylight. They and ε are means over polarisations. The film is free-standing and has that mean ε, and the sunlight is AM1.5G. The sphere is far smaller than the wavelength, and a value for a range is a mean over photon energy.", "The lowest plasmon is taken as the first energy at which ε₁ rises through zero with an ε₂ under 2, or under 5 if that zero is sharp. The strongest peak of energy loss can lie far higher. Over 8 eV ε₁ often grazes zero, so the plasmon can be many eV wide, and another zero could have counted. Its energy hasn't been tested against measurement.", "The remaining notes are on the crystal's structure and ground state.", "r²SCAN puts grey tin, the reference for Sn, about 0.1 eV per atom too far below white tin, the metal (against the real difference in Mehl et al., arXiv:2010.07168). So a metal's formation energy can be about 0.1 eV too high for each Sn atom, as our fit to measured intermetallics also finds, with a wide scatter. That changes its energy above the hull only where elemental Sn is a competing phase."], "structure": {"cell": {"a": 5.74, "b": 13.817, "c": 5.441}, "sites": [["Ba", "2a", 0, 0, 0], ["In", "4j", 0, 0.3957, 0.5], ["Sn", "4i", 0, 0.2849, 0], ["Sn", "4j", 0, 0.1741, 0.5]], "relaxed_in": "r²SCAN", "starting_structure": "a calculated one from the Alexandria database"}, "values": {"unscreened_plasma_energy_of_free_electrons_eV": 5.28, "least_unscreened_plasma_energy_over_polarisations_eV": 3.21, "polarisation_of_plasmon_and_onset": "along a", "lowest_plasmon_eV": 11.44, "interband_onset_eV": null, "reflectance_percent": {"450 nm": 69, "550 nm": 68, "633 nm": 67, "650 nm": 68}, "permittivity_at_633_nm": {"ε1": -11, "ε2": 20}, "interband_ε2": {"0.5 eV": 100, "0.75 eV": 84, "1 eV": 51, "1.25 eV": 36, "1.5 eV": 31, "2 eV": 20, "3 eV": 13, "5 eV": 3.8}, "plasmonic_quality_−ε1/ε2_at_633_nm": 0.56, "colour_CIELAB": {"L*": 86, "a*": 0, "b*": -1, "C*": 1}, "sunlight_absorbed_by_an_opaque_piece_percent": 28, "daylight_through_a_10_nm_film_percent": 20, "width_of_hyperbolic_range_eV": 0.0, "absorption_of_a_small_sphere_in_water_um2_per_um3": {"400 to 700 nm": 11, "700 to 1350 nm": 3.2}, "mean_interband_ε2_from_800_to_2500_nm": 58}, "ground_state": {"method": "r²SCAN", "program": "dft", "energy_above_hull_meV_per_atom": 104, "magnetic_order": "none"}, "notes_on_the_results": {"notes": ["The free electrons' plasma energy is 5.28 eV (6.1 along a, 3.2 along b and 6.0 along c). The plasmon is given for light polarised along a, where the crystal conducts best. With the transitions between bands, the lowest plasmon lies at 11.44 eV, where that polarisation's ε₁ rises through zero and ε₂, with the free electrons' part, is 0.26.", "For light polarised along a, the ε₂ of the transitions between bands is already over 1 at 0.3 eV, the lowest energy that is looked at, so no onset is given. A clear window, in which it stays under 1 just above the plasmon, is looked for only where the plasmon lies under 5 eV.", "At 633 nm, by axis, ε is −25 + 16i along a, 5.5 + 20i along b and −14 + 24i along c. Depending on the polarisation, it reflects 82% along a, 50% along b and 69% along c, a contrast of 32 points.", "The absorption of a small sphere of it in water has no strong, clear peak between 0.5 and 5 eV, but rises to 115 μm² per μm³ by 5 eV. The sphere's plasmon needs ε₁ near −3.5 and a small ε₂.", "From 1.06 eV to 2.50 eV, ε₁ is negative for one polarisation and positive for another, and that is the widest of several such stretches. But to count as hyperbolic it has to be larger in size than ε₂ in both, and no such range is 0.05 eV wide. Within that stretch it comes nearest at 2.04 eV, where ε is −23 + 15i along a, 6.6 + 22i along b and −15 + 25i along c."]}, "run_times": {"this_property": ["r²SCAN single point with independent-particle optics (7 atoms, 256 k-points, 113 bands, k·p interpolation between the k-points): 1.8 min on 4 vCPUs (AMD EPYC)."]}}